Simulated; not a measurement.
{"series": "Responses to fields and strains: Wurtzites with 2 Hf on cation sites and 2 C on anion sites, in a cell of 48 formula units, stress-free", "what_changes": "the host", "about": "These values are gathered from the members' own records, and the series may have further members that aren't given here. A pair of members is compared in the methods that have both. The methods disagree on it if two put it in opposite orders, each by more than any stated margin, and it's otherwise too close to tell if one is within that margin. Signs are counted likewise. A percentage is null where the mean size is within the margin. Agreement between methods doesn't show that they're right.", "quantities": [{"quantity": "the wurtzite phase's static permittivity along c", "methods_and_checks": ["DFT, for one domain at 0 K, from structures that the learned potential PET-MAD proposed. Each functional has its own relaxations. Against measurements, the static permittivity of stress-free cells in r²SCAN+rVV10 had errors of −35 to +15% (9 values) in AlN and its alloys."], "members": [{"member": "AlN", "r²SCAN+rVV10": 11.14, "r²SCAN": 11.2, "PBEsol": 12.03, "LDA": 11.72, "HSE06": 11.11}, {"member": "Al0.75Sc0.25N", "r²SCAN+rVV10": 13.63, "r²SCAN": 13.64, "PBEsol": 14.68, "LDA": 14.45, "HSE06": 13.57}, {"member": "Al0.67Sc0.33N", "r²SCAN+rVV10": 14.96, "r²SCAN": 14.9, "PBEsol": 16.29, "LDA": 16.18, "HSE06": 14.78}], "agreement": {"margin": 0.05, "all methods": {"on_each_member's_sign": {"agree": 3, "disagree": 0}, "on_each_pair's_order": {"agree": 3, "disagree": 0}}, "r²SCAN against r²SCAN+rVV10": {"on_each_member's_sign": {"agree": 3, "disagree": 0}, "on_each_pair's_order": {"agree": 3, "disagree": 0}, "mean_difference": 0.00333, "mean_absolute_difference_as_percent_of_the_mean_size": 0.3, "mean_absolute_difference_in_changes_between_members_as_percent_of_their_mean_size": 3.1}, "PBEsol against r²SCAN+rVV10": {"on_each_member's_sign": {"agree": 3, "disagree": 0}, "on_each_pair's_order": {"agree": 3, "disagree": 0}, "mean_difference": 1.09, "mean_absolute_difference_as_percent_of_the_mean_size": 8.2, "mean_absolute_difference_in_changes_between_members_as_percent_of_their_mean_size": 11.5}, "LDA against r²SCAN+rVV10": {"on_each_member's_sign": {"agree": 3, "disagree": 0}, "on_each_pair's_order": {"agree": 3, "disagree": 0}, "mean_difference": 0.873, "mean_absolute_difference_as_percent_of_the_mean_size": 6.6, "mean_absolute_difference_in_changes_between_members_as_percent_of_their_mean_size": 16.8}, "HSE06 against r²SCAN+rVV10": {"on_each_member's_sign": {"agree": 3, "disagree": 0}, "on_each_pair's_order": {"agree": 3, "disagree": 0}, "mean_difference": -0.09, "mean_absolute_difference_as_percent_of_the_mean_size": 0.7, "mean_absolute_difference_in_changes_between_members_as_percent_of_their_mean_size": 3.9}}}, {"quantity": "the wurtzite phase's e33, in C/m²", "methods_and_checks": ["DFT, for one domain at 0 K, from structures that the learned potential PET-MAD proposed. Each functional has its own relaxations. Against measurements, the constants e of stress-free cells in r²SCAN+rVV10 had errors of −13 to +24% (14 values) in AlN and its alloys."], "members": [{"member": "AlN", "r²SCAN+rVV10": 1.96, "r²SCAN": 1.92, "PBEsol": 2.06, "LDA": 2.12, "HSE06": 1.95}, {"member": "Al0.75Sc0.25N", "r²SCAN+rVV10": 2.53, "r²SCAN": 2.43, "PBEsol": 2.7, "LDA": 2.84, "HSE06": 2.55}, {"member": "Al0.67Sc0.33N", "r²SCAN+rVV10": 2.86, "r²SCAN": 2.74, "PBEsol": 3.1, "LDA": 3.28, "HSE06": 2.88}], "agreement": {"margin": 0.015, "all methods": {"on_each_member's_sign": {"agree": 3, "disagree": 0}, "on_each_pair's_order": {"agree": 3, "disagree": 0}}, "r²SCAN against r²SCAN+rVV10": {"on_each_member's_sign": {"agree": 3, "disagree": 0}, "on_each_pair's_order": {"agree": 3, "disagree": 0}, "mean_difference": -0.0867, "mean_absolute_difference_as_percent_of_the_mean_size": 3.5, "mean_absolute_difference_in_changes_between_members_as_percent_of_their_mean_size": 8.9}, "PBEsol against r²SCAN+rVV10": {"on_each_member's_sign": {"agree": 3, "disagree": 0}, "on_each_pair's_order": {"agree": 3, "disagree": 0}, "mean_difference": 0.17, "mean_absolute_difference_as_percent_of_the_mean_size": 6.9, "mean_absolute_difference_in_changes_between_members_as_percent_of_their_mean_size": 15.6}, "LDA against r²SCAN+rVV10": {"on_each_member's_sign": {"agree": 3, "disagree": 0}, "on_each_pair's_order": {"agree": 3, "disagree": 0}, "mean_difference": 0.297, "mean_absolute_difference_as_percent_of_the_mean_size": 12.1, "mean_absolute_difference_in_changes_between_members_as_percent_of_their_mean_size": 28.9}, "HSE06 against r²SCAN+rVV10": {"on_each_member's_sign": {"agree": 3, "disagree": 0}, "on_each_pair's_order": {"agree": 3, "disagree": 0}, "mean_difference": 0.01, "mean_absolute_difference_as_percent_of_the_mean_size": 0.7, "mean_absolute_difference_in_changes_between_members_as_percent_of_their_mean_size": 3.3}}}, {"quantity": "the wurtzite phase's d33 with its plane clamped, in pm/V", "methods_and_checks": ["DFT, for one domain at 0 K, from structures that the learned potential PET-MAD proposed. Each functional has its own relaxations. Against measurements, the constants d of stress-free cells in r²SCAN+rVV10 had errors of −22 to +28% (9 values) in AlN and its alloys."], "members": [{"member": "AlN", "r²SCAN+rVV10": 5.53, "r²SCAN": 5.45, "PBEsol": 6.35, "LDA": 6.22, "HSE06": 5.56}, {"member": "Al0.75Sc0.25N", "r²SCAN+rVV10": 11.16, "r²SCAN": 10.64, "PBEsol": 13.46, "LDA": 13.79, "HSE06": 11.43}, {"member": "Al0.67Sc0.33N", "r²SCAN+rVV10": 14.85, "r²SCAN": 13.96, "PBEsol": 18.48, "LDA": 19.11, "HSE06": 15.14}], "agreement": {"margin": 0.05, "all methods": {"on_each_member's_sign": {"agree": 3, "disagree": 0}, "on_each_pair's_order": {"agree": 3, "disagree": 0}}, "r²SCAN against r²SCAN+rVV10": {"on_each_member's_sign": {"agree": 3, "disagree": 0}, "on_each_pair's_order": {"agree": 3, "disagree": 0}, "mean_difference": -0.497, "mean_absolute_difference_as_percent_of_the_mean_size": 4.7, "mean_absolute_difference_in_changes_between_members_as_percent_of_their_mean_size": 8.7}, "PBEsol against r²SCAN+rVV10": {"on_each_member's_sign": {"agree": 3, "disagree": 0}, "on_each_pair's_order": {"agree": 3, "disagree": 0}, "mean_difference": 2.25, "mean_absolute_difference_as_percent_of_the_mean_size": 21.4, "mean_absolute_difference_in_changes_between_members_as_percent_of_their_mean_size": 30.2}, "LDA against r²SCAN+rVV10": {"on_each_member's_sign": {"agree": 3, "disagree": 0}, "on_each_pair's_order": {"agree": 3, "disagree": 0}, "mean_difference": 2.53, "mean_absolute_difference_as_percent_of_the_mean_size": 24.0, "mean_absolute_difference_in_changes_between_members_as_percent_of_their_mean_size": 38.3}, "HSE06 against r²SCAN+rVV10": {"on_each_member's_sign": {"agree": 3, "disagree": 0}, "on_each_pair's_order": {"agree": 3, "disagree": 0}, "mean_difference": 0.197, "mean_absolute_difference_as_percent_of_the_mean_size": 1.9, "mean_absolute_difference_in_changes_between_members_as_percent_of_their_mean_size": 2.8}}}, {"quantity": "the wurtzite phase's thickness coupling kt², in %", "methods_and_checks": ["DFT, for one domain at 0 K, from structures that the learned potential PET-MAD proposed. Each functional has its own relaxations. Against measurements, the coupling of stress-free cells in r²SCAN+rVV10 had errors of −4 to +94% (7 values) in AlN and its alloys."], "members": [{"member": "AlN", "r²SCAN+rVV10": 9.9, "r²SCAN": 9.6, "PBEsol": 11.0, "LDA": 11.3, "HSE06": 9.9}, {"member": "Al0.75Sc0.25N", "r²SCAN+rVV10": 18.9, "r²SCAN": 17.7, "PBEsol": 21.8, "LDA": 23.4, "HSE06": 19.5}, {"member": "Al0.67Sc0.33N", "r²SCAN+rVV10": 24.3, "r²SCAN": 22.5, "PBEsol": 28.4, "LDA": 30.4, "HSE06": 25.0}], "agreement": {"margin": 0.15, "all methods": {"on_each_member's_sign": {"agree": 3, "disagree": 0}, "on_each_pair's_order": {"agree": 3, "disagree": 0}}, "r²SCAN against r²SCAN+rVV10": {"on_each_member's_sign": {"agree": 3, "disagree": 0}, "on_each_pair's_order": {"agree": 3, "disagree": 0}, "mean_difference": -1.1, "mean_absolute_difference_as_percent_of_the_mean_size": 6.2, "mean_absolute_difference_in_changes_between_members_as_percent_of_their_mean_size": 10.4}, "PBEsol against r²SCAN+rVV10": {"on_each_member's_sign": {"agree": 3, "disagree": 0}, "on_each_pair's_order": {"agree": 3, "disagree": 0}, "mean_difference": 2.7, "mean_absolute_difference_as_percent_of_the_mean_size": 15.3, "mean_absolute_difference_in_changes_between_members_as_percent_of_their_mean_size": 20.8}, "LDA against r²SCAN+rVV10": {"on_each_member's_sign": {"agree": 3, "disagree": 0}, "on_each_pair's_order": {"agree": 3, "disagree": 0}, "mean_difference": 4.0, "mean_absolute_difference_as_percent_of_the_mean_size": 22.6, "mean_absolute_difference_in_changes_between_members_as_percent_of_their_mean_size": 32.6}, "HSE06 against r²SCAN+rVV10": {"on_each_member's_sign": {"agree": 3, "disagree": 0}, "on_each_pair's_order": {"agree": 3, "disagree": 0}, "mean_difference": 0.433, "mean_absolute_difference_as_percent_of_the_mean_size": 2.4, "mean_absolute_difference_in_changes_between_members_as_percent_of_their_mean_size": 4.9}}}, {"quantity": "the wurtzite phase's C33, in GPa", "methods_and_checks": ["DFT, for one domain at 0 K, from structures that the learned potential PET-MAD proposed. Each functional has its own relaxations. Against measurements, the stiffness of stress-free cells in r²SCAN+rVV10 had errors of −16 to +14% (19 values) in AlN and its alloys."], "members": [{"member": "AlN", "r²SCAN+rVV10": 354.0, "r²SCAN": 353.0, "PBEsol": 324.0, "LDA": 340.0, "HSE06": 351.0}, {"member": "Al0.75Sc0.25N", "r²SCAN+rVV10": 226.0, "r²SCAN": 229.0, "PBEsol": 200.0, "LDA": 206.0, "HSE06": 223.0}, {"member": "Al0.67Sc0.33N", "r²SCAN+rVV10": 193.0, "r²SCAN": 196.0, "PBEsol": 168.0, "LDA": 171.0, "HSE06": 190.0}], "agreement": {"margin": 1.5, "all methods": {"on_each_member's_sign": {"agree": 3, "disagree": 0}, "on_each_pair's_order": {"agree": 3, "disagree": 0}}, "r²SCAN against r²SCAN+rVV10": {"on_each_member's_sign": {"agree": 3, "disagree": 0}, "on_each_pair's_order": {"agree": 3, "disagree": 0}, "mean_difference": 1.67, "mean_absolute_difference_as_percent_of_the_mean_size": 0.9, "mean_absolute_difference_in_changes_between_members_as_percent_of_their_mean_size": 2.5}, "PBEsol against r²SCAN+rVV10": {"on_each_member's_sign": {"agree": 3, "disagree": 0}, "on_each_pair's_order": {"agree": 3, "disagree": 0}, "mean_difference": -27.0, "mean_absolute_difference_as_percent_of_the_mean_size": 10.5, "mean_absolute_difference_in_changes_between_members_as_percent_of_their_mean_size": 3.1}, "LDA against r²SCAN+rVV10": {"on_each_member's_sign": {"agree": 3, "disagree": 0}, "on_each_pair's_order": {"agree": 3, "disagree": 0}, "mean_difference": -18.7, "mean_absolute_difference_as_percent_of_the_mean_size": 7.2, "mean_absolute_difference_in_changes_between_members_as_percent_of_their_mean_size": 5.0}, "HSE06 against r²SCAN+rVV10": {"on_each_member's_sign": {"agree": 3, "disagree": 0}, "on_each_pair's_order": {"agree": 3, "disagree": 0}, "mean_difference": -3.0, "mean_absolute_difference_as_percent_of_the_mean_size": 1.2, "mean_absolute_difference_in_changes_between_members_as_percent_of_their_mean_size": 0.0}}}]}